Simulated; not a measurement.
{"formula": "NaInPaCl6", "space_group": "P-31c", "property": "phonon spectrum", "method": {"name": "harmonic phonons by finite displacements in r²SCAN+rVV10", "program": "Our DFT code for the forces and phonopy 4.13 for the interpolation, with our own scripts for the force constants and sums", "known_error": "In our tests of r²SCAN, 11 of 136 crystals with a measured structure had an imaginary mode, and in 7 crystals whose lowest mode was at 20i to 73i cm⁻¹, VASP's lay within 9 cm⁻¹ of it."}, "notes": ["The force constants are from frozen waves at 4 distinct wavevectors, on a superlattice that is at least 14 Å across.", "The LO–TO splitting is from Born charges and ε∞ found by perturbation theory in our DFT code with PBEsol+U, on the crystal as relaxed in PBEsol+U, with a U of 4 eV on Pa, so the longitudinal modes and the highest frequency are less sure than the rest.", "The zone's boundary is listed only where a wave doubles the cell.", "The dispersion's lines are in the reciprocal axes of the conventional cell, and run from Γ up to the wave that doubles the primitive cell. A point with * is interpolated, which is least sure for the lowest branches, and can make a real mode imaginary. At ζ = 0 the longitudinal modes have their shift for that direction. A mode with * that lies below the lowest calculated one may be the interpolation's own error.", "A negative frequency is an imaginary one.", "The vibrations are calculated without spin–orbit coupling, which can shift them with such heavy atoms.", "The remaining notes are on the crystal's structure and ground state.", "Few compounds of Pa have been made, so a missing competing phase is likelier than usual.", "A partly filled 5f shell has several states in r²SCAN, and a calculation can end in one that is up to 0.1 eV per atom above the lowest, with another gap and another ranking of the magnetic orders.", "r²SCAN puts the filled 5f levels of protactinium too high and the empty ones too low, so the real gap may be much wider than r²SCAN's, as it was by 1.5 to 2 eV in our tests of three dioxides.", "With spin–orbit coupling a gap in r²SCAN+rVV10 is usually too narrow, so it needn't be nearer the real one than the gap without.", "r²SCAN+rVV10 can choose the wrong magnetic order, or give one to a crystal that really has none."], "caution": "Some of these results are doubtful; see the notes after them.", "structure": {"cell": {"a": 7.095, "c": 12.917}, "sites": [["Na", "2c", "1/3", "2/3", 0.25], ["In", "2b", 0, 0, 0], ["Pa", "2d", "2/3", "1/3", 0.25], ["Cl", "12i", 0.0132, 0.3746, 0.6325]], "relaxed_in": "r²SCAN+rVV10", "starting_structure": "a calculated one from the Alexandria database"}, "values": {"has_imaginary_modes": true, "most_imaginary_frequency_cm-1": -15, "most_imaginary_at": "M", "highest_frequency_cm-1": 296, "optical_frequencies_at_gamma_cm-1": [-13, 31, 32, 32, 36, 36, 50, 51, 51, 58, 58, 58, 58, 66, 68, 78, 78, 78, 78, 84, 86, 86, 86, 105, 105, 114, 114, 130, 130, 134, 134, 154, 156, 171, 175, 186, 186, 186, 186, 224, 224, 238, 238, 238, 238, 244, 252, 252, 293, 294, 295], "frequencies_at_zone_boundary_cm-1": {"M": [-15, -8, -6, 25, 29, 32, 35, 37, 41, 42, 44, 44, 55, 55, 61, 62, 65, 67, 75, 80, 81, 84, 87, 90, 93, 96, 102, 105, 107, 109, 125, 128, 133, 136, 157, 160, 169, 170, 186, 187, 191, 194, 228, 229, 241, 244, 244, 246, 252, 253, 262, 281, 294, 295], "L": [12, 12, 19, 19, 22, 22, 36, 36, 39, 39, 48, 48, 54, 54, 63, 63, 66, 66, 76, 76, 81, 81, 90, 90, 96, 96, 103, 103, 108, 108, 126, 126, 135, 135, 158, 158, 170, 170, 186, 186, 193, 193, 232, 232, 238, 238, 245, 245, 252, 252, 273, 273, 294, 294], "A": [18, 18, 18, 18, 20, 20, 32, 32, 48, 48, 48, 48, 55, 55, 55, 55, 68, 68, 83, 83, 83, 83, 83, 83, 90, 90, 109, 109, 109, 109, 132, 132, 132, 132, 155, 155, 175, 175, 186, 186, 186, 186, 228, 228, 228, 228, 248, 248, 248, 248, 293, 293, 295, 295]}, "dispersion_cm-1": {"(ζ, 0, 0)": {"ζ = 0": [-13, 0, 0, 0, 31, 32, 32, 36, 37, 50, 51, 51, 58, 58, 58, 66, 66, 68, 78, 78, 78, 80, 84, 86, 86, 86, 105, 111, 114, 114, 130, 131, 134, 134, 154, 156, 171, 175, 185, 186, 186, 194, 224, 227, 238, 238, 238, 244, 252, 252, 287, 293, 294, 295], "ζ = 1/4*": [-16, 14, 17, 25, 29, 30, 32, 34, 39, 45, 48, 50, 52, 56, 57, 63, 65, 67, 75, 78, 83, 83, 86, 87, 90, 92, 106, 107, 110, 112, 127, 130, 132, 134, 156, 158, 170, 173, 186, 186, 189, 194, 228, 229, 234, 237, 243, 247, 250, 254, 280, 284, 293, 295], "ζ = 7/24*": [-17, 13, 16, 27, 29, 30, 35, 35, 40, 42, 46, 49, 51, 56, 57, 64, 65, 67, 74, 78, 82, 84, 87, 87, 90, 94, 106, 107, 109, 111, 126, 130, 132, 135, 156, 158, 170, 172, 186, 186, 190, 194, 229, 229, 234, 237, 243, 248, 250, 255, 276, 283, 293, 295], "ζ = 1/2": [-15, -8, -6, 25, 29, 32, 35, 37, 41, 42, 44, 44, 55, 55, 61, 62, 65, 67, 75, 80, 81, 84, 87, 90, 93, 96, 102, 105, 107, 109, 125, 128, 133, 136, 157, 160, 169, 170, 186, 187, 191, 194, 228, 229, 241, 244, 244, 246, 252, 253, 262, 281, 294, 295]}, "(ζ, ζ, 0)": {"ζ = 0": [-13, 0, 0, 0, 31, 32, 32, 36, 37, 50, 51, 51, 58, 58, 58, 66, 66, 68, 78, 78, 78, 80, 84, 86, 86, 86, 105, 111, 114, 114, 130, 131, 134, 134, 154, 156, 171, 175, 185, 186, 186, 194, 224, 227, 238, 238, 238, 244, 252, 252, 287, 293, 294, 295], "ζ = 1/3*": [14, 14, 24, 27, 30, 30, 33, 33, 38, 38, 42, 43, 51, 56, 59, 59, 68, 68, 79, 79, 83, 83, 87, 88, 96, 96, 102, 108, 108, 108, 123, 123, 134, 139, 158, 158, 170, 170, 187, 189, 192, 192, 226, 236, 236, 237, 245, 245, 259, 260, 260, 272, 295, 295], "ζ = 1/2": [-15, -8, -6, 25, 29, 32, 35, 37, 41, 42, 44, 44, 55, 55, 61, 62, 65, 67, 75, 80, 81, 84, 87, 90, 93, 96, 102, 105, 107, 109, 125, 128, 133, 136, 157, 160, 169, 170, 186, 187, 191, 194, 228, 229, 241, 244, 244, 246, 252, 253, 262, 281, 294, 295]}, "(0, 0, ζ)": {"ζ = 0": [-9, 0, 0, 0, 31, 32, 32, 36, 36, 50, 51, 51, 58, 58, 58, 58, 66, 70, 78, 78, 78, 84, 86, 86, 86, 94, 105, 105, 114, 114, 130, 130, 134, 134, 154, 156, 175, 175, 185, 185, 186, 186, 224, 224, 238, 238, 238, 238, 252, 252, 293, 294, 294, 295], "ζ = 1/4*": [9, 9, 9, 16, 26, 26, 28, 42, 42, 44, 51, 51, 56, 56, 57, 57, 67, 69, 80, 80, 80, 85, 85, 85, 86, 93, 106, 106, 112, 112, 131, 131, 133, 133, 155, 156, 175, 175, 186, 186, 186, 186, 225, 225, 233, 233, 243, 243, 251, 251, 293, 294, 295, 295], "ζ = 1/2": [18, 18, 18, 18, 20, 20, 32, 32, 48, 48, 48, 48, 55, 55, 55, 55, 68, 68, 83, 83, 83, 83, 83, 83, 90, 90, 109, 109, 109, 109, 132, 132, 132, 132, 155, 155, 175, 175, 186, 186, 186, 186, 228, 228, 228, 228, 248, 248, 248, 248, 293, 293, 295, 295]}}, "density_of_states": {"bin_width_cm-1": 20, "percent_of_modes": [4, 11, 11, 9, 11, 7, 7, 4, 4, 7, 0, 7, 8, 2, 5], "percent_imaginary": 1.2}, "mean_frequency_cm-1": null, "zero_point_energy_meV_per_atom": null, "vibrational_entropy_J_per_K_mol_atoms": null, "isochoric_heat_capacity_J_per_K_mol_atoms": null}, "ground_state": {"method": "r²SCAN+rVV10", "program": "our DFT code", "energy_above_hull_meV_per_atom": 18, "magnetic_order": "ferromagnetic", "kind_of_order_is_decided_in_this_method": false}, "notes_on_the_results": {"notes": ["There are imaginary modes at 2 of the 4 wavevectors that were calculated. The lowest calculated mode is 15i cm⁻¹ at M. It has 42% of its kinetic energy on Cl, 30% on In and 21% on Pa, and moves the atoms mostly perpendicular to c. So the crystal would probably distort at 0 K, unless zero-point motion prevents it. Heat can make such a structure stable, which harmonic phonons can't show.", "The optical frequencies at Γ are without the shift of the longitudinal modes, which takes none above the highest.", "The sums over the modes don't count as values, since they need every mode to be real. With every imaginary mode, which is 1.2% of all, taken as a real one of the same size, the sums over the zone give a mean frequency of 127 cm⁻¹, a zero-point energy of 23.6 meV per atom, and at 298 K an entropy of 45.1 and a heat capacity of 23.9 J/(K·mol of atoms). The lowest gap in the spectrum runs from 114 to 122 cm⁻¹.", "The forces are those of its calculated ferromagnetic order at 0 K.", "The remaining notes are on the crystal's structure and ground state.", "The ground state's moments on protactinium are the spins alone, without the orbital moments that spin–orbit coupling brings. The real moments on protactinium, and their order, may be quite different, or they may vanish.", "The magnetic order is undecided, since the lowest states are too close to rank with confidence. The spins lie 7.1 Å or more apart and hardly couple, so they would be paramagnetic at all but the lowest temperatures."]}, "run_times": {"this_property": ["Our DFT code, r²SCAN+rVV10 single point, 48 runs (spin-polarised): from 63 s (18 atoms, 96 k-points) to 18 min (36 atoms, 48 k-points) on 16 vCPUs, summing to 8.1 h.", "Our DFT code, PBEsol+U single point, 4 runs (18 atoms, spin-polarised): from 15 s (12 k-points, light settings) to 36 s (32 k-points) on 4 vCPUs (Intel Xeon), summing to 97 s.", "Our DFT code, PBEsol+U search for the lowest filling of the orbitals, 2 runs (18 atoms, 2×2×2 k-mesh, spin-polarised, light settings): 13 to 14 s each on 4 vCPUs (Intel Xeon).", "Our DFT code, PBEsol+U relaxation, 2 runs (18 atoms, spin-polarised): 27 s (75 k-points, 2 steps) and 73 s (32 k-points, 8 steps) on 16 vCPUs (Intel Xeon).", "Our DFT code, PBEsol+U single point with band energies, 2 runs (18 atoms, 75 k-points, spin-polarised): 23 s (bands at 9 k-points) and 25 s (bands at 26 k-points) on 16 vCPUs (Intel Xeon).", "Our DFT code, PBEsol+U DFPT permittivity and Born charges with their ground state (18 atoms, 32 k-points, 144-point k-mesh for the field's response in a reduced basis, spin-polarised): 5.1 min on 16 vCPUs (Intel Xeon).", "phonopy, phonon spectrum and thermal properties from given force constants (18 atoms): 4 s on 4 vCPUs (AMD EPYC).", "phonopy, phonon density of states from given force constants (18 atoms): 3 s on 4 vCPUs (AMD EPYC).", "phonopy, phonon dispersion from given force constants (18 atoms): 2 s on 4 vCPUs (AMD EPYC).", "Together these used 132 vCPU-hours."]}}